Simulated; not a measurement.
{"material": "amorphous Ta₀.₉Si₀.₁O₂.₄₅ on Si", "family": "amorphous insulators on silicon, germanium and other cubic channels", "design": {"channel": "Si", "host": "Ta", "guest": "Si", "share": 0.1, "nitrogen": 0}, "what": "one periodic stack of amorphous Ta₀.₉Si₀.₁O₂.₄₅ and Si(001), with two interfaces", "formula": "Ta28O92Si91", "method": "A stack is periodic, with two abrupt interfaces on Si(001), and has no native oxide, interlayer, hydrogen or fixed charge. The insulator has just enough extra anions to take the electrons of the faces' cut bonds. The insulator was melted and quenched between the faces by the learned potential PET-MAD, with every mass set to 25 u, under restraints that keep the channel whole, its back bonds free of anions, the anions apart and the film unpolarised. Then r²SCAN relaxed it for up to about eight steps at one k-point, with the channel's inner planes held, and lined up the two sides by the potentials at their atoms. The insulator's edges are medians over 6 cells of the glass alone, which PET-MAD quenched and r²SCAN relaxed. They are from PBE0 with 1/ε∞ of exact exchange, in one snapshot of PET-MAD's zero-point and 300 K vibrations. The channel's edges are HSE06's at r²SCAN's lattice, with the valence edge raised as spin–orbit coupling raises r²SCAN's. The code is our DFT code, but for the channel's lattice and spin–orbit shift and the glass's ε∞, which are VASP's.", "check_against_measurements": {"summary": "This method failed its check, against internal photoemission from one group on 12 channels and photoemission from seven groups on silicon. Between channels, a change in the insulator's conduction edge over the channel's valence edge was 0.68 eV off (root mean square), where 0.5 was allowed and predicting no change gives 0.70. A change of insulator was 0.69 eV off for electrons, against 0.64, and 0.87 for holes, against 0.92. Without silica, both were about twice as far off as predicting no change. Against internal photoemission, the conduction edges of insulators other than silica lay 0.5 eV too low on silicon, on average, and 0.5 eV too high on germanium. Barriers for holes were 0.7 eV too high on average, and Al₂O₃'s and HfO₂'s on silicon 0.9 to 2.3 eV too high. Nine of the alloy channels weren't compared, SiGe among them. The channel's gap, which the barrier for electrons subtracts, is unchecked, as are the density, the permittivity and the bonds.", "properties": {}}, "caveats": ["The potential feels no long-range field, and it sets where the ions near the interface end up, and so the interface's dipole. Melting eight pairs again in r²SCAN moved their mean barriers by up to 0.7 eV, and the standard errors leave that out.", "A stack has a gap if r²SCAN gives it over 0.3 eV at its one k-point. The others are averaged in, and the mean is unsound if they are the majority.", "By our own rule, a cell is partly crystallised if its cations' strongest Bragg peak is over half a perfect crystal's. Glassy ones have 0.15 to 0.4 of it, and some lie between.", "The hybrid's gaps of these glasses can miss those of real films by about 2 eV either way. Silica's is 9.9 eV against a measured 8.9 (Afanas'ev and Stesmans, 2000)."], "against_photoemission": "This very pair wasn't compared. In the check's Ta₂O₅ on Si, the barrier for holes is 0.53 eV above one group's measured value. This design may miss by another amount.", "this_stack": {"electron_barrier_ev": 0.249, "hole_barrier_ev": 4.423, "r2scan_gap_at_one_k_point_ev": 0.102}, "mean_of_all_stacks": {"electron_barrier_ev": 0.642, "hole_barrier_ev": 4.029, "percent_with_a_gap": 90.0}, "partly_crystallised": false, "strongest_bragg_peak_of_the_cations": 0.208, "mean_atom_of_the_channel_faces": {"bonds_to_insulator_anions": 2.062, "bonds_to_insulator_cations": 0.0, "bonds_along_the_face": 0.0, "share_with_under_four_bonds": 0.062}, "largest_force_left_ev_angstrom": 0.235, "quench_ps": 13.8, "structure_from_learned_potential": {"lattice_angstrom": [[10.88, 0.0, 0.0], [0.0, 10.88, 0.0], [0.0, 0.0, 31.43]], "sites_fractional": [["Si", 0.9997, 0.9682, 0.4391], ["Si", 0.268, 0.2645, 0.4276], ["Si", 0.9659, 0.4726, 0.4286], ["Si", 0.3319, 0.7627, 0.455], ["Si", 0.4802, 0.988, 0.4302], ["Si", 0.7592, 0.2691, 0.4391], ["Si", 0.481, 0.4658, 0.4291], ["Si", 0.7834, 0.7803, 0.4223], ["Si", 0.1205, 0.374, 0.3887], ["Si", 0.375, 0.1239, 0.3857], ["Si", 0.1262, 0.8704, 0.3888], ["Si", 0.3731, 0.6297, 0.3941], ["Si", 0.6289, 0.3665, 0.3886], ["Si", 0.8794, 0.1203, 0.398], ["Si", 0.6204, 0.8758, 0.3888], ["Si", 0.8715, 0.6193, 0.3857], ["Si", 0.996, 0.2432, 0.348], ["Si", 0.2463, 0.9965, 0.3457], ["Si", 0.0022, 0.7505, 0.3457], ["Si", 0.2473, 0.5054, 0.3479], ["Si", 0.5017, 0.2485, 0.3447], ["Si", 0.7543, 0.0046, 0.3487], ["Si", 0.4984, 0.745, 0.3469], ["Si", 0.7434, 0.497, 0.3447], ["Si", 0.125, 0.125, 0.3029], ["Si", 0.375, 0.375, 0.3029], ["Si", 0.125, 0.625, 0.3029], ["Si", 0.375, 0.875, 0.3029], ["Si", 0.625, 0.125, 0.3029], ["Si", 0.875, 0.375, 0.3029], ["Si", 0.625, 0.625, 0.3029], ["Si", 0.875, 0.875, 0.3029], ["Si", 0.0, 0.0, 0.2596], ["Si", 0.25, 0.25, 0.2596], ["Si", 0.0, 0.5, 0.2596], ["Si", 0.25, 0.75, 0.2596], ["Si", 0.5, 0.0, 0.2596], ["Si", 0.75, 0.25, 0.2596], ["Si", 0.5, 0.5, 0.2596], ["Si", 0.75, 0.75, 0.2596], ["Si", 0.125, 0.375, 0.2163], ["Si", 0.375, 0.125, 0.2163], ["Si", 0.125, 0.875, 0.2163], ["Si", 0.375, 0.625, 0.2163], ["Si", 0.625, 0.375, 0.2163], ["Si", 0.875, 0.125, 0.2163], ["Si", 0.625, 0.875, 0.2163], ["Si", 0.875, 0.625, 0.2163], ["Si", 0.0, 0.25, 0.1731], ["Si", 0.25, 0.0, 0.1731], ["Si", 0.0, 0.75, 0.1731], ["Si", 0.25, 0.5, 0.1731], ["Si", 0.5, 0.25, 0.1731], ["Si", 0.75, 0.0, 0.1731], ["Si", 0.5, 0.75, 0.1731], ["Si", 0.75, 0.5, 0.1731], ["Si", 0.125, 0.125, 0.1298], ["Si", 0.375, 0.375, 0.1298], ["Si", 0.125, 0.625, 0.1298], ["Si", 0.375, 0.875, 0.1298], ["Si", 0.625, 0.125, 0.1298], ["Si", 0.875, 0.375, 0.1298], ["Si", 0.625, 0.625, 0.1298], ["Si", 0.875, 0.875, 0.1298], ["Si", 0.9944, 0.0034, 0.0877], ["Si", 0.2482, 0.2541, 0.0861], ["Si", 0.003, 0.4959, 0.0842], ["Si", 0.2487, 0.7495, 0.0871], ["Si", 0.4986, 0.0025, 0.0871], ["Si", 0.7544, 0.254, 0.084], ["Si", 0.5038, 0.505, 0.0847], ["Si", 0.7419, 0.7547, 0.0854], ["Si", 0.13, 0.3718, 0.037], ["Si", 0.384, 0.1373, 0.045], ["Si", 0.1206, 0.8789, 0.0474], ["Si", 0.3791, 0.6382, 0.0415], ["Si", 0.6332, 0.3848, 0.0403], ["Si", 0.882, 0.1258, 0.0399], ["Si", 0.615, 0.8816, 0.0402], ["Si", 0.8724, 0.6283, 0.0462], ["Si", 0.0394, 0.2084, 0.9932], ["Si", 0.2476, 0.0115, 0.0096], ["Si", 0.9983, 0.7506, 0.0047], ["Si", 0.2993, 0.473, 0.0023], ["Si", 0.5117, 0.2555, 0.9974], ["Si", 0.7194, 0.0332, 0.0007], ["Si", 0.4493, 0.807, 0.9956], ["Si", 0.7509, 0.5242, 0.9964], ["O", 0.9341, 0.2376, 0.6654], ["O", 0.7596, 0.9835, 0.953], ["O", 0.1919, 0.8117, 0.6524], ["O", 0.1995, 0.7435, 0.4787], ["O", 0.3661, 0.6179, 0.8091], ["O", 0.4005, 0.8268, 0.7096], ["Ta", 0.0298, 0.5158, 0.7551], ["Ta", 0.5554, 0.1505, 0.5181], ["O", 0.7047, 0.9618, 0.7515], ["O", 0.8822, 0.5329, 0.8734], ["O", 0.7779, 0.8212, 0.8158], ["O", 0.6817, 0.2355, 0.4818], ["O", 0.6338, 0.8463, 0.6686], ["O", 0.5441, 0.6828, 0.8583], ["Ta", 0.425, 0.0239, 0.8456], ["O", 0.3191, 0.3967, 0.7788], ["Ta", 0.6023, 0.6761, 0.916], ["O", 0.2695, 0.0406, 0.6439], ["O", 0.3587, 0.7334, 0.6016], ["O", 0.1876, 0.7832, 0.9208], ["O", 0.8835, 0.8671, 0.4461], ["O", 0.3516, 0.9365, 0.7996], ["O", 0.1099, 0.4506, 0.8038], ["Ta", 0.1578, 0.6076, 0.9297], ["O", 0.1705, 0.8983, 0.7385], ["O", 0.7757, 0.0502, 0.6394], ["O", 0.0194, 0.5599, 0.4666], ["Ta", 0.8639, 0.8971, 0.9158], ["Si", 0.1192, 0.502, 0.5818], ["O", 0.6278, 0.076, 0.5644], ["O", 0.5463, 0.4204, 0.8314], ["O", 0.0643, 0.1476, 0.7817], ["O", 0.1811, 0.6263, 0.7376], ["Ta", 0.2405, 0.7714, 0.7063], ["O", 0.3159, 0.1543, 0.8123], ["O", 0.5718, 0.7561, 0.7666], ["Ta", 0.31, 0.1846, 0.6735], ["O", 0.4685, 0.941, 0.6078], ["O", 0.8652, 0.3758, 0.4479], ["Ta", 0.7076, 0.971, 0.8239], ["O", 0.9574, 0.2814, 0.8586], ["O", 0.5437, 0.31, 0.5514], ["O", 0.3599, 0.9066, 0.4458], ["O", 0.3418, 0.9109, 0.986], ["O", 0.7388, 0.3185, 0.8928], ["O", 0.0285, 0.4674, 0.6202], ["O", 0.5315, 0.2699, 0.7623], ["O", 0.3293, 0.3831, 0.8609], ["Ta", 0.429, 0.2974, 0.8112], ["O", 0.9298, 0.8142, 0.9641], ["O", 0.9598, 0.6433, 0.789], ["O", 0.2589, 0.4779, 0.6001], ["O", 0.2681, 0.1267, 0.7276], ["O", 0.9751, 0.7932, 0.8718], ["O", 0.0983, 0.4389, 0.5364], ["Si", 0.444, 0.5829, 0.5083], ["O", 0.5576, 0.0614, 0.7992], ["O", 0.3951, 0.3637, 0.9977], ["O", 0.3387, 0.6014, 0.6748], ["O", 0.7293, 0.2802, 0.6242], ["O", 0.5338, 0.5087, 0.4761], ["O", 0.6769, 0.6328, 0.971], ["Ta", 0.9101, 0.3793, 0.9122], ["O", 0.1266, 0.1754, 0.5541], ["O", 0.474, 0.5683, 0.5577], ["O", 0.4914, 0.533, 0.7461], ["Ta", 0.5653, 0.3101, 0.6093], ["O", 0.1495, 0.1043, 0.9837], ["O", 0.5637, 0.5064, 0.9134], ["O", 0.4939, 0.1983, 0.8618], ["O", 0.5291, 0.4658, 0.6308], ["O", 0.8095, 0.0106, 0.8691], ["O", 0.2391, 0.9421, 0.5561], ["O", 0.1171, 0.6468, 0.5641], ["O", 0.5696, 0.9352, 0.862], ["O", 0.3859, 0.1282, 0.5226], ["O", 0.3803, 0.3584, 0.4398], ["O", 0.4584, 0.2011, 0.6344], ["Ta", 0.5704, 0.8767, 0.721], ["O", 0.9463, 0.4964, 0.7009], ["Ta", 0.5737, 0.3431, 0.8936], ["O", 0.5224, 0.272, 0.9437], ["O", 0.5564, 0.035, 0.4711], ["Ta", 0.1312, 0.9033, 0.8823], ["Ta", 0.3942, 0.5731, 0.6133], ["O", 0.917, 0.3729, 0.7701], ["Ta", 0.3023, 0.9021, 0.6082], ["O", 0.0674, 0.004, 0.483], ["Si", 0.7958, 0.1856, 0.6576], ["Ta", 0.3425, 0.4819, 0.7229], ["Ta", 0.0393, 0.3734, 0.6702], ["Ta", 0.6476, 0.9471, 0.6119], ["O", 0.7114, 0.8336, 0.5812], ["O", 0.7219, 0.5912, 0.8111], ["O", 0.7811, 0.1431, 0.795], ["Ta", 0.1429, 0.5945, 0.5062], ["O", 0.7316, 0.2048, 0.7038], ["O", 0.0879, 0.6468, 0.983], ["O", 0.2088, 0.2011, 0.4685], ["O", 0.1202, 0.9485, 0.8237], ["O", 0.9751, 0.2505, 0.9483], ["O", 0.7558, 0.7549, 0.8978], ["O", 0.1509, 0.4085, 0.7176], ["Ta", 0.6336, 0.1367, 0.7475], ["Ta", 0.2528, 0.5085, 0.8317], ["O", 0.1705, 0.6142, 0.8679], ["O", 0.8273, 0.4502, 0.9596], ["Ta", 0.8618, 0.67, 0.8389], ["O", 0.3029, 0.5307, 0.5006], ["O", 0.4872, 0.7704, 0.9459], ["Ta", 0.2089, 0.0308, 0.7782], ["O", 0.179, 0.2731, 0.6521], ["O", 0.5221, 0.0497, 0.7114], ["O", 0.0198, 0.9952, 0.9124], ["O", 0.3856, 0.3465, 0.6932], ["O", 0.0601, 0.4656, 0.9221], ["Ta", 0.5516, 0.6145, 0.8014], ["O", 0.6188, 0.1389, 0.9946], ["Ta", 0.2009, 0.0878, 0.5167], ["O", 0.2952, 0.9834, 0.8833], ["O", 0.4374, 0.7231, 0.4902], ["O", 0.2943, 0.5319, 0.9524], ["Ta", 0.9314, 0.2347, 0.8034]]}, "structure_after_r2scan": {"lattice_angstrom": [[10.88, 0.0, 0.0], [0.0, 10.88, 0.0], [0.0, 0.0, 31.43]], "sites_fractional": [["Si", 0.0112, 0.9628, 0.4366], ["Si", 0.2763, 0.2617, 0.4283], ["Si", 0.9735, 0.4705, 0.4293], ["Si", 0.3398, 0.7572, 0.4546], ["Si", 0.4872, 0.982, 0.4292], ["Si", 0.7685, 0.2672, 0.4365], ["Si", 0.4905, 0.4609, 0.4285], ["Si", 0.7954, 0.7809, 0.4204], ["Si", 0.1269, 0.3716, 0.3896], ["Si", 0.3773, 0.1188, 0.3859], ["Si", 0.1429, 0.8536, 0.3907], ["Si", 0.3819, 0.625, 0.3951], ["Si", 0.6356, 0.3633, 0.3871], ["Si", 0.8881, 0.1176, 0.398], ["Si", 0.627, 0.8727, 0.3876], ["Si", 0.8801, 0.616, 0.3855], ["Si", 0.9987, 0.245, 0.3478], ["Si", 0.2443, 0.9936, 0.3459], ["Si", 0.0054, 0.7552, 0.3455], ["Si", 0.2501, 0.5063, 0.3485], ["Si", 0.5015, 0.2473, 0.3447], ["Si", 0.7581, 0.0067, 0.3481], ["Si", 0.4996, 0.7444, 0.3466], ["Si", 0.7465, 0.4987, 0.3444], ["Si", 0.125, 0.125, 0.3029], ["Si", 0.375, 0.375, 0.3029], ["Si", 0.125, 0.625, 0.3029], ["Si", 0.375, 0.875, 0.3029], ["Si", 0.625, 0.125, 0.3029], ["Si", 0.875, 0.375, 0.3029], ["Si", 0.625, 0.625, 0.3029], ["Si", 0.875, 0.875, 0.3029], ["Si", 0.0, 0.0, 0.2596], ["Si", 0.25, 0.25, 0.2596], ["Si", 0.0, 0.5, 0.2596], ["Si", 0.25, 0.75, 0.2596], ["Si", 0.5, 0.0, 0.2596], ["Si", 0.75, 0.25, 0.2596], ["Si", 0.5, 0.5, 0.2596], ["Si", 0.75, 0.75, 0.2596], ["Si", 0.125, 0.375, 0.2163], ["Si", 0.375, 0.125, 0.2163], ["Si", 0.125, 0.875, 0.2163], ["Si", 0.375, 0.625, 0.2163], ["Si", 0.625, 0.375, 0.2163], ["Si", 0.875, 0.125, 0.2163], ["Si", 0.625, 0.875, 0.2163], ["Si", 0.875, 0.625, 0.2163], ["Si", 0.0, 0.25, 0.1731], ["Si", 0.25, 0.0, 0.1731], ["Si", 0.0, 0.75, 0.1731], ["Si", 0.25, 0.5, 0.1731], ["Si", 0.5, 0.25, 0.1731], ["Si", 0.75, 0.0, 0.1731], ["Si", 0.5, 0.75, 0.1731], ["Si", 0.75, 0.5, 0.1731], ["Si", 0.125, 0.125, 0.1298], ["Si", 0.375, 0.375, 0.1298], ["Si", 0.125, 0.625, 0.1298], ["Si", 0.375, 0.875, 0.1298], ["Si", 0.625, 0.125, 0.1298], ["Si", 0.875, 0.375, 0.1298], ["Si", 0.625, 0.625, 0.1298], ["Si", 0.875, 0.875, 0.1298], ["Si", 0.9957, 0.0007, 0.0874], ["Si", 0.2474, 0.2523, 0.0871], ["Si", 0.0013, 0.496, 0.0852], ["Si", 0.2474, 0.7502, 0.0873], ["Si", 0.5004, 0.9983, 0.0876], ["Si", 0.7557, 0.2528, 0.0845], ["Si", 0.5035, 0.5054, 0.085], ["Si", 0.7415, 0.7551, 0.086], ["Si", 0.1239, 0.3683, 0.0389], ["Si", 0.3798, 0.1294, 0.0475], ["Si", 0.1185, 0.8743, 0.046], ["Si", 0.3745, 0.6367, 0.0418], ["Si", 0.6316, 0.3814, 0.0414], ["Si", 0.881, 0.1221, 0.0402], ["Si", 0.6139, 0.8764, 0.0394], ["Si", 0.8708, 0.6284, 0.0469], ["Si", 0.0404, 0.2036, 0.9955], ["Si", 0.2478, 0.006, 0.0098], ["Si", 0.998, 0.7433, 0.0038], ["Si", 0.2923, 0.4671, 0.0066], ["Si", 0.5049, 0.2483, 0.0024], ["Si", 0.7173, 0.0309, 0.0018], ["Si", 0.4468, 0.8003, 0.9956], ["Si", 0.7503, 0.5193, 0.9996], ["O", 0.9675, 0.217, 0.6635], ["O", 0.7577, 0.9811, 0.953], ["O", 0.1897, 0.8111, 0.6484], ["O", 0.2107, 0.7349, 0.4811], ["O", 0.3714, 0.6036, 0.7995], ["O", 0.3916, 0.8242, 0.707], ["Ta", 0.0501, 0.5115, 0.7549], ["Ta", 0.5697, 0.1428, 0.515], ["O", 0.6906, 0.962, 0.7517], ["O", 0.8504, 0.5243, 0.8751], ["O", 0.7772, 0.813, 0.8136], ["O", 0.6896, 0.2323, 0.4792], ["O", 0.632, 0.8592, 0.6673], ["O", 0.5438, 0.6582, 0.8561], ["Ta", 0.4155, 0.0107, 0.8472], ["O", 0.3625, 0.3686, 0.7793], ["Ta", 0.5975, 0.6589, 0.9164], ["O", 0.3065, 0.0208, 0.6461], ["O", 0.3712, 0.7187, 0.6069], ["O", 0.1756, 0.7645, 0.9166], ["O", 0.8913, 0.865, 0.4468], ["O", 0.3537, 0.9326, 0.7959], ["O", 0.1409, 0.4431, 0.8009], ["Ta", 0.1572, 0.5897, 0.9293], ["O", 0.1584, 0.9192, 0.7339], ["O", 0.7986, 0.0397, 0.6348], ["O", 0.0252, 0.5533, 0.4691], ["Ta", 0.8541, 0.8886, 0.9163], ["Si", 0.1436, 0.48, 0.5807], ["O", 0.6505, 0.0658, 0.5602], ["O", 0.5992, 0.3508, 0.8367], ["O", 0.0741, 0.1525, 0.7853], ["O", 0.1468, 0.6508, 0.732], ["Ta", 0.2228, 0.7877, 0.7045], ["O", 0.317, 0.1456, 0.8166], ["O", 0.5637, 0.7738, 0.7651], ["Ta", 0.3532, 0.1607, 0.6761], ["O", 0.4868, 0.925, 0.6004], ["O", 0.8699, 0.3759, 0.4482], ["Ta", 0.7047, 0.9627, 0.8205], ["O", 0.9409, 0.2755, 0.861], ["O", 0.563, 0.3002, 0.5506], ["O", 0.3696, 0.9035, 0.4487], ["O", 0.3434, 0.9078, 0.9849], ["O", 0.7277, 0.2991, 0.909], ["O", 0.058, 0.4428, 0.6208], ["O", 0.5774, 0.2851, 0.7589], ["O", 0.3819, 0.3671, 0.8602], ["Ta", 0.4751, 0.2614, 0.8113], ["O", 0.9242, 0.8043, 0.963], ["O", 0.9659, 0.6207, 0.7935], ["O", 0.2841, 0.4569, 0.5987], ["O", 0.2895, 0.1217, 0.7298], ["O", 0.9679, 0.7773, 0.869], ["O", 0.1168, 0.4217, 0.5355], ["Si", 0.4554, 0.5776, 0.5072], ["O", 0.5542, 0.092, 0.7988], ["O", 0.392, 0.3613, 0.0063], ["O", 0.3641, 0.5678, 0.675], ["O", 0.7636, 0.2741, 0.6208], ["O", 0.5458, 0.5032, 0.4755], ["O", 0.6764, 0.6193, 0.9695], ["Ta", 0.8974, 0.3679, 0.9161], ["O", 0.143, 0.1575, 0.5555], ["O", 0.4886, 0.563, 0.5569], ["O", 0.5234, 0.5275, 0.7451], ["Ta", 0.596, 0.2989, 0.6072], ["O", 0.1509, 0.102, 0.9843], ["O", 0.5527, 0.4895, 0.9149], ["O", 0.49, 0.1625, 0.8703], ["O", 0.5538, 0.4526, 0.6289], ["O", 0.801, 0.0003, 0.8667], ["O", 0.2558, 0.9287, 0.5541], ["O", 0.1362, 0.6269, 0.566], ["O", 0.5635, 0.9144, 0.8521], ["O", 0.4007, 0.1198, 0.5213], ["O", 0.3906, 0.3532, 0.4406], ["O", 0.4962, 0.1839, 0.6327], ["Ta", 0.5551, 0.8887, 0.7171], ["O", 0.9721, 0.4613, 0.7025], ["Ta", 0.5606, 0.3213, 0.9003], ["O", 0.4911, 0.2568, 0.9488], ["O", 0.5704, 0.0271, 0.4693], ["Ta", 0.1187, 0.8845, 0.8788], ["Ta", 0.4151, 0.5569, 0.613], ["O", 0.9286, 0.3731, 0.7744], ["Ta", 0.3205, 0.8881, 0.6053], ["O", 0.0804, 0.9994, 0.4811], ["Si", 0.8271, 0.1743, 0.6529], ["Ta", 0.3788, 0.4553, 0.722], ["Ta", 0.0756, 0.3527, 0.6704], ["Ta", 0.6654, 0.9421, 0.6071], ["O", 0.7318, 0.8192, 0.5822], ["O", 0.7215, 0.5843, 0.8033], ["O", 0.7901, 0.1349, 0.7911], ["Ta", 0.1548, 0.5853, 0.5065], ["O", 0.7574, 0.1895, 0.6988], ["O", 0.086, 0.6385, 0.9819], ["O", 0.219, 0.2046, 0.4711], ["O", 0.1209, 0.9372, 0.8207], ["O", 0.9778, 0.2463, 0.9497], ["O", 0.7446, 0.7517, 0.8978], ["O", 0.1897, 0.4173, 0.718], ["Ta", 0.6559, 0.1434, 0.7439], ["Ta", 0.2888, 0.4823, 0.8295], ["O", 0.2217, 0.5798, 0.8708], ["O", 0.8381, 0.4472, 0.9652], ["Ta", 0.8534, 0.6551, 0.8378], ["O", 0.315, 0.5227, 0.5006], ["O", 0.484, 0.7561, 0.9456], ["Ta", 0.2131, 0.0346, 0.7791], ["O", 0.2198, 0.256, 0.6573], ["O", 0.5204, 0.0649, 0.7094], ["O", 0.0131, 0.9808, 0.9098], ["O", 0.4317, 0.322, 0.6943], ["O", 0.0461, 0.466, 0.9158], ["Ta", 0.5571, 0.6288, 0.7952], ["O", 0.6183, 0.137, 0.9951], ["Ta", 0.2139, 0.0797, 0.5148], ["O", 0.2895, 0.9577, 0.8823], ["O", 0.4464, 0.7185, 0.4907], ["O", 0.2861, 0.5102, 0.9552], ["Ta", 0.9337, 0.2327, 0.805]]}, "definitions": "The barrier for holes is the channel's valence edge less the insulator's, and that for electrons is the insulator's conduction edge less the channel's. By our own rule, the glass's valence edge passes over one filled level for every 20 anions, which in oxides usually puts it 0.2 to 0.7 eV under the highest, and with nitrogen can put it further. Its conduction edge passes over up to as many empty levels that are spread over fewer than ten atoms.", "run_times": ["r²SCAN and HSE06 on the channel's crystal in our DFT code (8 atoms): 26 s on 16 vCPUs (Intel Xeon).", "melt, quench and vibrations of the glass with PET-MAD, 6 runs (100 atoms): 1,555 to 1,980 s each on 4 vCPUs (AMD EPYC).", "r²SCAN relaxation of the glass in our DFT code, 6 runs (100 atoms): 198 to 371 s each on 16 vCPUs (AMD EPYC, Intel Xeon).", "levels of the glass in our DFT code, once with HSE06 and twice with dielectric-dependent PBE0, 6 runs (100 atoms): 230 to 503 s each on 16 vCPUs (AMD EPYC, Intel Xeon).", "melt and quench of the insulator on the channel with PET-MAD, 10 runs (211 atoms): 516 to 1,146 s each on 16 vCPUs (AMD EPYC, Intel Xeon).", "r²SCAN relaxation of the stack in our DFT code, 10 runs (211 atoms): 129 to 373 s each on 16 vCPUs (AMD EPYC, Intel Xeon)."]}